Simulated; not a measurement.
{"formula": "Ni8Ga2Sb", "space_group": "C2/m", "property": "plasma frequency and Fermi velocity", "method": {"name": "r²SCAN", "program": "The DFT code and BoltzTraP2 26.3.1", "known_error": "In our tests on 28 metals, its plasma frequencies missed the measured ones by 13% in the median and were mostly too high, most of all in the magnets Fe and FeSn, at 1.7 and 2.6 times the measured."}, "notes": ["BoltzTraP2 interpolated the bands from 1217 irreducible k-points. The sums over the Fermi surface are at 300 K, without spin–orbit coupling. The plasma frequency is Drude's, unscreened. All electrons are taken to have one mean free path λ, which isn't calculated. Correlations that make electrons heavier are left out."], "values": {"plasma_frequency_eV": 4.2, "rms_fermi_velocity_1e5_m_per_s": 3.09, "resistivity_times_mean_free_path_1e-16_ohm_m2": 9.58, "lowest_plasma_frequency_eV": 3.98, "highest_plasma_frequency_eV": 4.5, "resistivity_times_mean_free_path_along_best_axis_1e-16_ohm_m2": 8.66, "resistivity_times_mean_free_path_along_worst_axis_1e-16_ohm_m2": 11.2}, "structure": {"cell": {"a": 12.848, "b": 3.679, "c": 5.705, "beta": 106.53}, "sites": [["Ni", "4i", 0.0934, 0, 0.4671], ["Ni", "4i", 0.1817, 0, 0.9175], ["Ni", "4i", 0.3525, 0, 0.7948], ["Ni", "4i", 0.4587, 0, 0.2804], ["Ga", "4i", 0.2813, 0, 0.3451], ["Sb", "2a", 0, 0, 0]], "relaxed_in": "r²SCAN", "starting_structure": "a calculated one from the Alexandria database"}, "ground_state": {"method": "r²SCAN", "program": "dft", "energy_above_hull_meV_per_atom": 70, "magnetic_order": "none"}, "notes_on_the_results": {"notes": ["The plasma frequency is 4.50 eV at 11° from the normal to the ab plane, 4.10 along b and 3.98 at 11° from a, with a root mean square of 4.20. On their own k-mesh, these sums have 0.83 states per eV and atom at the Fermi level.", "The resistivity times λ is 8.66 × 10⁻¹⁶ Ω m² at 8° from the normal to the ab plane, 9.26 along b and 11.2 at 8° from a, with a harmonic mean of 9.58."]}, "run_times": {"this_property": ["r²SCAN single point with band energies, 6 runs (11 atoms, 384 k-points): from 14 s (bands at 168 k-points) to 52 s (bands at 608 k-points) on 16 vCPUs, summing to 3.5 min.", "BoltzTraP2, band interpolation and Boltzmann transport, 3 runs (11 atoms, 8 bands): from 5 s (168 irreducible k-points) to 10 s (1,217 irreducible k-points) on 4 vCPUs (AMD EPYC), summing to 22 s.", "Together these used 57 vCPU-minutes."]}}